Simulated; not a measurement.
{"step": "CCCC* → CCC* + C*", "face": "NbSi₂(10-12)", "about": "Part of a survey of atoms and small clusters of C, B, Si and P, some with N or O, which a precursor or co-reactant might leave in the thermal atomic layer deposition of NbSi2 on itself. The slab was cut from the crystal at rev-vdW-DF2's lattice (a = 4.810, c = 6.607 Å), and is 7.6 Å thick, with its lowest 52% of atoms held and Si outermost. In rev-vdW-DF2 it had the lowest surface energy, by only 1 to 3%, of 24 endings of 6 low-index faces that aren't polar, each in its smallest cell, at chemical potentials midway between those of the film's equilibria with its two neighbouring solids. In rev-vdW-DF2's tests of this slab with Cl, CO and an adatom, a finer k-mesh than the energies' moved an energy of adsorption by up to 0.006 eV (0.5%), a wider cell (where the site was the same) by 0.01 eV (1.0%), and more held layers by 0.03 eV (2.5%), where the percentages are of those energies' mean size.", "method": "Plane-wave PAW DFT in our DFT code. rev-vdW-DF2 made the structures and vibrations, from starts that learned potentials proposed, and r²SCAN+rVV10, optB88-vdW and RPBE are single points on those structures. optB88-vdW is close kin to rev-vdW-DF2, so their agreement shows little, and RPBE has no dispersion, so it binds large fragments too weakly. A star marks what is adsorbed. Each fragment is alone in its cell on a clean face, where a film that grows is crowded and rough. Energies are electronic, with no zero-point energy unless they say so. The slab is Nb27Si60, with its lowest 45 atoms held, in a cell of 1.53 nm² by 22.5 Å, with a dipole correction. Its k-mesh is 2×2 shifted for structures and 3×3 shifted for energies, which are extrapolated from a Gaussian smearing of 0.2 eV. Each energy had a search for lower electronic states. rev-vdW-DF2's also tested for a magnet, and the other methods have spin only where it found one. Wavenumbers are with the slab held still, so by the reduced mass the stretch of a bond to one of its atoms is too low, by up to about half where that atom is much the lighter. Reactants and products are each at their lowest found, and apart, from runs that aren't among those timed here. Atoms count as bonded within 1.22 times the sum of their covalent radii plus 0.1 Å, and hollows of different stacking aren't told apart.", "search": "The learned potential PET-MAD began 18 scans and 40 guesses with the bonds half made, and refined the lowest, which it also tried at 24 other places. Another learned potential climbed from 32 copies of the lowest tops. DFT tried 2 of the lowest paths, and a lower one may exist. Moves between sites and conformers are taken to be faster than the step. One calculator jumped between all these structures, which is the likely cause of any warning on its trajectory's energy.", "known_errors": ["Against 15 barriers of small molecules on Ru, Rh, Ir and NiAl, derived from measurements (three are those of functionals that match molecular beams, one of them RPBE), the mean absolute error was 0.41 eV (46% of the mean size) in rev-vdW-DF2, 0.50 (55%) in r²SCAN+rVV10, 0.35 (39%) in optB88-vdW and 0.16 (18%) in RPBE. On average rev-vdW-DF2 put the 7 from the gas 0.56 eV (77%) too low, the 5 splittings on the surface 0.29 eV (31%) too low and the 3 recombinations 0.28 eV (22%) too high. In rev-vdW-DF2, 29 differences between them of over 0.2 eV (0.87 on average) were 58% off, and 86% had the right sign. So rev-vdW-DF2 missed our pass mark (0.2 eV and 25%, with differences under 50% off and 85% right in sign). RPBE met it. Trends between faces are barely tested. No measured case had a halogen, a precursor or a large ligand, or was on Mo or a silicide.", "No measured case had B, Si, P, a bare cluster or a C–C scission, and the error in an energy of formation grows with each atom.", "A random 162 steps were searched again on PET-MAD alone, about three times as hard and from another seed. In rev-vdW-DF2 its top was over 0.1 eV lower (about 14% of a typical barrier) in 24, and that much higher in 11. Only 10 of the lower ones were converged saddles that lead to the products, and those were at most 0.5 eV lower.", "As a test of the program alone, VASP made r²SCAN+rVV10 single points on the same structures for 1099 steps of smaller fragments without spin. Its barriers differed from our DFT code's by a mean 0.004 eV (0.6% of their mean size), and by at most 0.03."], "outcome": "The top is a saddle that was converged on DFT's forces, with a negative curvature along its mode. DFT relaxations from its two sides gave the structures before and after it. Those could stop at 0.05 eV/Å, so either may be a shelf and no true minimum.", "top_above_the_reactants_eV": {"rev-vdW-DF2": 1.54, "r²SCAN+rVV10": 1.63, "optB88-vdW": 1.47, "RPBE": 1.55, "range": "0.16 eV, 10% of their mean size (0.16 eV without RPBE)"}, "reaction_energy_eV": {"rev-vdW-DF2": 0.45, "r²SCAN+rVV10": 0.53, "optB88-vdW": 0.36, "RPBE": 0.48, "range": "0.17 eV, 37% of their mean size (0.17 eV without RPBE)", "signs": "agree"}, "rates": {"about": "By transition-state theory, at kT/h over the highest in free energy of the top and the two sides, with no tunnelling, diffusion or count of equivalent paths. Where two fragments meet, a constant is per site, and is to be multiplied by both coverages. The adsorbate's atoms vibrate harmonically on a rigid slab, with imaginary modes and those under 50 cm⁻¹ raised to that, which understates the entropy of what is loosely bound.", "°C": [200, 300, 400], "forward": {"rev-vdW-DF2_zero_point_change_to_the_top_eV": -0.07, "rev-vdW-DF2_prefactor_over_the_top_at_300_°C_per_s": "1.5e+13", "log10_rate_constant_per_s": {"rev-vdW-DF2": [-2.5, 0.3, 2.3], "r²SCAN+rVV10": [-3.5, -0.5, 1.6], "optB88-vdW": [-1.8, 0.9, 2.8], "RPBE": [-2.7, 0.2, 2.2], "range": [1.7, 1.4, 1.2], "range_without_RPBE": [1.7, 1.4, 1.2]}}, "backward": {"rev-vdW-DF2_zero_point_change_to_the_top_eV": 0.0, "rev-vdW-DF2_prefactor_over_the_top_at_300_°C_per_s": "3.8e+12", "log10_rate_constant_per_s": {"rev-vdW-DF2": [1.0, 3.0, 4.4], "r²SCAN+rVV10": [0.9, 3.0, 4.4], "optB88-vdW": [0.7, 2.8, 4.2], "RPBE": [1.2, 3.2, 4.6], "range": [0.5, 0.4, 0.4], "range_without_RPBE": [0.3, 0.2, 0.2]}}}, "in_rev-vdW-DF2": {"apart": {"CCCC*": "C to 1 Nb and 2 Si (×2); C to 1 Nb and 1 Si; C to 2 Nb", "C*": "C to 3 Nb and 3 Si", "CCC*": "C to 2 Nb and 1 Si; C to 1 Nb; C to 1 Nb and 2 Si"}, "along_the_path": {"before": {"eV_against_the_top_on_the_structures_mesh": -1.53, "parting_C1–C2_Å": 1.44, "bonded": "C to 1 Nb and 2 Si (×2); C to 1 Nb and 1 Si; C to 2 Nb"}, "top": {"eV_against_the_top_on_the_structures_mesh": 0.0, "parting_C1–C2_Å": 1.92, "bonded": "C to 1 Nb and 3 Si; C to 2 Nb and 1 Si; C to 2 Nb; C to 1 Nb and 2 Si"}, "after": {"eV_against_the_top_on_the_structures_mesh": -1.34, "parting_C1–C2_Å": 2.74, "bonded": "C to 1 Nb and 3 Si; C to 2 Nb and 1 Si; C to 2 Nb; C to 1 Nb and 2 Si"}}, "at_the_top": {"bonds_to_the_slab_Å": {"C1–Si(s)": [1.87, 1.92, 2.04], "C1–Nb(s)": [2.34], "C2–Si(s)": [1.79], "C2–Nb(s)": [2.29, 2.63], "C3–Nb(s)": [2.3, 2.4], "C4–Si(s)": [1.83, 1.92], "C4–Nb(s)": [2.38]}, "own_bonds_Å": {"C1–C2": 1.92, "C2–C3": 1.37, "C3–C4": 1.43}, "bader_charge_e": -4.76, "bader_charges_e": {"C1": -1.93, "C2": -1.01, "C3": -0.33, "C4": -1.5}, "work_function_eV": {"clean": 4.98, "with_it": 4.87}, "d_band_centre_of_the_bonded_atoms_when_clean_eV": 0.6, "largest_move_of_a_slab_atom_Å": 1.07, "wavenumbers_cm-1": "413i 351 386 418 446 473 539 585 699 780 1130 1410", "structure_Å": "C1 0.00 0.00 0.29; C2 1.89 -0.31 0.34; C3 2.52 0.90 0.27; C4 1.72 2.10 0.24; Nb(s) 1.20 0.68 -1.60; Si(s) -1.51 -0.53 -0.67; Si(s) 0.94 -1.80 0.06; Si(s) -0.18 1.91 0.42; Nb(s) 4.13 -0.30 -1.04; Si(s) 2.23 3.62 -0.63"}}, "notes_on_the_results": {"doubts": ["CCC* moves an atom of the slab by 0.91 Å, so it doesn't simply lie on the face as that was cut.", "The top moves an atom of the slab by 1.07 Å, so it doesn't simply lie on the face as that was cut.", "The minimum just after the top lies 0.27 eV below the products apart, so the way back from there is that much higher."]}, "run_times": ["a search for a fragment's poses with the learned potential PET-MAD (91 atoms): 403 s on 16 vCPUs (Intel Xeon).", "a search for a step's saddles with the learned potential PET-MAD (91 atoms): 866 s on 16 vCPUs (AMD EPYC).", "rev-vdW-DF2 search for a saddle and its ends in our DFT code, with the learned potential PET-MAD choosing the steps (91 atoms): 533 s on 16 vCPUs (AMD EPYC).", "rev-vdW-DF2 relaxation of a slab in our DFT code (87 atoms): 33 s on 16 vCPUs (AMD EPYC).", "rev-vdW-DF2 single point on a slab in our DFT code, with a search for lower electronic states, 3 runs (87 to 91 atoms): 16 to 210 s each on 16 vCPUs (AMD EPYC).", "r²SCAN+rVV10 single point on a slab in our DFT code, with a search for lower electronic states, 2 runs (87 to 91 atoms): 125 to 126 s each on 16 vCPUs (AMD EPYC).", "optB88-vdW single point on a slab in our DFT code, with a search for lower electronic states, 2 runs (87 to 91 atoms): 36 to 47 s each on 16 vCPUs (AMD EPYC).", "RPBE single point on a slab in our DFT code, with a search for lower electronic states, 2 runs (87 to 91 atoms): 31 to 66 s each on 16 vCPUs (AMD EPYC, Intel Xeon).", "searches for saddles and their ends with a learned potential, and not DFT (91 atoms): 19 s on one shared H100.", "rev-vdW-DF2 force constants of an adsorbate by finite differences in our DFT code (91 atoms): 978 s on 16 vCPUs (Intel Xeon)."]}